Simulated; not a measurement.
{"formula": "Sc2Ir5SiB2", "space_group": "P4/mbm", "property": "plasma frequency and Fermi velocity", "method": {"name": "r²SCAN", "program": "The DFT code and BoltzTraP2 26.3.1", "known_error": "In our tests on 28 metals, its plasma frequencies missed the measured ones by 13% in the median and were mostly too high, most of all in the magnets Fe and FeSn, at 1.7 and 2.6 times the measured."}, "notes": ["BoltzTraP2 interpolated the bands from 96 irreducible k-points. The sums over the Fermi surface are at 300 K, without spin–orbit coupling. The plasma frequency is Drude's, unscreened. All electrons are taken to have one mean free path λ, which isn't calculated. Correlations that make electrons heavier are left out."], "structure": {"cell": {"a": 9.187, "c": 3.108}, "sites": [["Sc", "4g", 0.1753, 0.6753, 0], ["Ir", "2c", 0, 0.5, 0.5], ["Ir", "8j", 0.0704, 0.2123, 0.5], ["Si", "2a", 0, 0, 0], ["B", "4g", 0.3761, 0.8761, 0]], "relaxed_in": "r²SCAN", "starting_structure": "a measured one from the Crystallography Open Database"}, "values": {"plasma_frequency_eV": 3.26, "rms_fermi_velocity_1e5_m_per_s": 4.72, "resistivity_times_mean_free_path_1e-16_ohm_m2": 22.9, "lowest_plasma_frequency_eV": 1.91, "highest_plasma_frequency_eV": 4.96, "resistivity_times_mean_free_path_along_best_axis_1e-16_ohm_m2": 9.84, "resistivity_times_mean_free_path_along_worst_axis_1e-16_ohm_m2": 68.0}, "ground_state": {"method": "r²SCAN", "program": "dft", "energy_above_hull_meV_per_atom": 0, "magnetic_order": "none"}, "notes_on_the_results": {"notes": ["The plasma frequency is 1.91 eV in the ab plane and 4.96 along c, with a root mean square of 3.26. On their own k-mesh, these sums have 0.24 states per eV and atom at the Fermi level.", "The resistivity times λ is 68.0 × 10⁻¹⁶ Ω m² in the ab plane and 9.84 along c, with a harmonic mean of 22.9."]}, "run_times": {"this_property": ["r²SCAN single point with band energies, 3 runs (20 atoms, 162 k-points): from 11 s (bands at 45 k-points) to 32 s (bands at 320 k-points) on 16 vCPUs, summing to 65 s.", "BoltzTraP2, band interpolation and Boltzmann transport, 2 runs (20 atoms): 5 s (12 bands, 96 irreducible k-points) and 6 s (11 bands, 45 irreducible k-points) on 4 vCPUs (AMD EPYC).", "Together these used 18 vCPU-minutes."]}}